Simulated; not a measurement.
{"kind": "a ferroelectric domain wall in a random alloy", "material": "Al₀.₅₈₃In₀.₄₁₇N", "phase": "wurtzite (P6₃mc), whose non-polar parent has flat hexagonal layers. That phase is assumed, and needn't be the stable one, nor switch in practice", "condition": "on its own relaxed lattice", "wall": "180° wall on (11-20), the armchair inversion boundary", "method": "Plane-wave PAW DFT at 0 K, with no applied field and no zero-point energy, in the DFT code, whose builds are named with the runs below. The main method is r²SCAN+rVV10, on whose forces the structures were relaxed. The periodic cell has 240 sites and two walls, and is 25 Å long. It holds one random arrangement (number 1), with the guests spread evenly over the planes, and its lattice is the single domain's, relaxed in the host's shape. The wall's energy is the mean of four walls, from two cells in which the domains have changed places, so that the alloy's local preference for either domain cancels. One wall was then put at four places, 1.6 Å apart, which climbing elastic bands join, with the wall held flat, so that all the rows of atoms in one plane reverse together. A wall that moves row by row meets lower barriers. The learned potential PET-MAD proposed starts and steps. It relaxed 6 shaken copies of each single domain, 11 of each place of the wall and several starting paths for each band, and DFT tried the lowest. A copy of a single domain in which a row had reversed wasn't counted, though in a rich alloy one can be lower. The values in r²SCAN, PBEsol, LDA and HSE06 are single points on the main method's structures, stretched as each one's lattice of the pure host is, which tend to agree better than separate relaxations would. In a rich alloy the pure host's stretch leaves the other methods under stress. The DFT code's energies are on a shifted 2×2×1 k-mesh, at a cutoff of 540 eV (510 in HSE06). Its search for lower electronic states was on for each of those points, which were closed shells, without spin.", "numerical_checks": "One arrangement in a small cell is only a sample. Along one series of AlScN the wall's energy strayed from a smooth trend by up to about 20%. Barriers hold only for the cell that is named, since in AlN eight lone defects' effects on one changed by 100% of their mean size, on average, in a cell of twice the area.", "series": ["The 180° wall on (11-20), the armchair inversion boundary, in AlN alloyed with In, in arrangement 1, changing the share of its Al that is replaced", "The 180° wall on (11-20), the armchair inversion boundary, in AlN with about 42% of its Al replaced, in arrangement 1, changing the guests"], "lab_check": "No measured barrier or binding energy was found, nor any directly measured wall energy, so those are unchecked. The main method met five of six marks on walls' structure and gap, which were set beforehand. At GaN's (10-10) wall one domain's Ga layers lie 7.5 pm along c from the other's N layers, against a measured 8 ± 1 (7% less), and the wall expands by 4.7 pm, against 0 ± 4, which is the miss (1.7% of the planes' spacing; Labat et al., doi:10.1021/acsnano.5b03857). That plane is lower than (11-20), as is seen. The gap there is unchanged within 0.4%, where luminescence suggests a fall of 0.55% (arXiv:1607.04036). That met its mark only barely, so small changes of a gap shouldn't be trusted. In GaN with 31% Sc, the steps between facing columns are 2% larger for the metals, and 15% smaller for N, than those imaged in a film that its authors modelled at that share (arXiv:2312.08645).", "wall_energy_mJ_per_m2": {"r²SCAN+rVV10": 278, "r²SCAN": 262, "PBEsol": 264, "LDA": 282, "HSE06": 258}, "mean_barrier_of_the_three_steps_in_both_directions_mJ_per_m2": {"r²SCAN+rVV10": 313, "r²SCAN": 313, "PBEsol": 290, "LDA": 305, "HSE06": 313}, "agreement": "The methods agree on the sign of the wall's energy, and span 9% of the largest value. The methods agree on the sign of the mean barrier to one step of the wall, and span 7% of the largest value.", "frame": "The wall lies in the xy plane, with the domain A above it and B below, and a step moves it upwards, so that B grows. From the non-polar parent, A's cations are shifted against its anions towards +x, and B's towards −x, and at a 90° wall both towards +z as well. A row is a line of atoms along x.", "steps": [{"band": 1, "cations_in_the_rows_that_reverse": {"Al": 5, "In": 3}, "barrier_upwards_and_downwards_eV": {"r²SCAN+rVV10": [2.346, 2.459], "r²SCAN": [2.349, 2.462], "PBEsol": [2.169, 2.275], "LDA": [2.25, 2.355], "HSE06": [2.336, 2.441]}}, {"band": 2, "cations_in_the_rows_that_reverse": {"In": 4, "Al": 4}, "barrier_upwards_and_downwards_eV": {"r²SCAN+rVV10": [2.511, 1.995], "r²SCAN": [2.518, 2.0], "PBEsol": [2.347, 1.883], "LDA": [2.422, 1.953], "HSE06": [2.496, 1.999]}}, {"band": 3, "cations_in_the_rows_that_reverse": {"Al": 5, "In": 3}, "barrier_upwards_and_downwards_eV": {"r²SCAN+rVV10": [2.285, 2.471], "r²SCAN": [2.298, 2.478], "PBEsol": [2.143, 2.298], "LDA": [2.221, 2.374], "HSE06": [2.301, 2.465]}}], "in_r²SCAN+rVV10": {"lattice_Å": {"a": 3.277, "c": 5.288}, "shift_between_the_domains_as_a_share_of_the_pure_host's": 1.083, "wall's_area_in_the_cell_Å2": 120.0, "pure_host's_wall_energy_mJ_per_m2": 299, "bonds_and_charges": {"about": "An ion's neighbours are the counter-ions within 1.27 times the mean of its three shortest bonds.", "in_a_single_domain": {"Al": {"ions_by_number_of_neighbours": {"4": 70}, "shortest_mean_longest_bond_Å": [1.838, 1.916, 2.007], "least_and_most_Bader_charge": [2.48, 2.5]}, "N": {"least_and_most_Bader_charge": [-2.48, -1.59]}, "In": {"ions_by_number_of_neighbours": {"4": 50}, "shortest_mean_longest_bond_Å": [2.08, 2.133, 2.201], "least_and_most_Bader_charge": [1.52, 1.57]}}, "within_2.9_Å_of_the_walls": {"Al": {"ions_by_number_of_neighbours": {"4": 38}, "shortest_mean_longest_bond_Å": [1.828, 1.905, 2.013], "least_and_most_Bader_charge": [2.48, 2.51]}, "N": {"least_and_most_Bader_charge": [-2.48, -1.79]}, "In": {"ions_by_number_of_neighbours": {"4": 26}, "shortest_mean_longest_bond_Å": [2.065, 2.13, 2.257], "least_and_most_Bader_charge": [1.53, 1.59]}}}}, "gap_on_the_k-mesh,_which_misses_Γ,_in_a_single_domain_and_with_the_walls_eV": {"r²SCAN+rVV10": [2.72, 2.7], "HSE06": [3.48, 3.46]}, "structure_in_r²SCAN+rVV10": {"about": "The atoms within 2.9 Å of the plane where the domains were joined, in Å.", "cell": [[10.575, 0.0, 0.0], [0.0, 11.351, 0.0], [-0.046, 2.799, 24.646]], "atoms": ["In -0.225 4.661 -2.529", "Al 2.289 6.466 -2.440", "N 0.397 6.694 -2.435", "N 2.760 4.583 -2.500", "In -0.298 10.377 -2.516", "Al 2.347 0.978 -2.486", "N 0.436 1.050 -2.495", "N 2.924 10.552 -2.529", "In 4.942 4.673 -2.447", "Al 7.665 6.543 -2.425", "N 5.791 6.643 -2.237", "N 8.213 4.757 -2.387", "In 5.064 10.370 -2.511", "Al 7.715 0.913 -2.609", "N 5.832 0.980 -2.699", "N 8.114 10.405 -2.620", "Al -0.238 1.884 -0.925", "Al 2.338 3.641 -0.853", "N 0.462 3.573 -0.878", "N 2.898 1.846 -0.863", "Al -0.309 7.465 -0.848", "In 2.453 9.277 -0.898", "N 0.235 9.217 -0.854", "N 3.033 7.227 -0.903", "In 5.083 1.787 -0.901", "Al 7.733 3.728 -0.888", "N 5.858 3.699 -0.821", "N 8.395 1.953 -1.135", "Al 4.937 7.477 -0.789", "In 7.644 9.260 -0.890", "N 5.403 9.279 -0.688", "N 8.370 7.294 -0.876", "In 0.327 10.411 0.871", "Al 3.012 0.905 0.837", "N -0.122 1.115 0.826", "N 2.466 10.502 0.822", "In 0.363 4.660 0.910", "Al 3.082 6.432 0.826", "N -0.255 6.669 0.896", "N 2.617 4.588 0.839", "Al 5.645 10.291 0.909", "In 8.277 1.015 0.806", "N 4.922 0.659 0.900", "N 7.531 10.431 0.850", "In 5.749 4.754 0.981", "Al 8.427 6.446 0.819", "N 4.970 6.708 0.924", "N 7.994 4.586 0.844", "Al 0.440 7.488 2.440", "In 3.129 9.395 2.469", "N -0.206 9.230 2.517", "N 2.316 7.402 2.263", "Al 0.436 1.842 2.499", "Al 3.075 3.638 2.455", "N -0.323 3.550 2.558", "N 2.414 1.819 2.453", "Al 5.735 7.493 2.428", "In 8.246 9.360 2.510", "N 5.305 9.369 2.562", "N 7.594 7.349 2.241", "In 5.663 1.752 2.550", "Al 8.373 3.666 2.486", "N 4.940 3.723 2.630", "N 7.780 1.884 2.671"]}, "run_times": ["r²SCAN+rVV10 relaxation of the unit cell, with starts or steps proposed by the learned potential PET-MAD, and its Berry phases (4 atoms): 26 s on 8 vCPUs (AMD EPYC).", "r²SCAN+rVV10 relaxations and elastic bands of a clean wall in the DFT code, with starts or steps proposed by the learned potential PET-MAD (60 atoms): 322 s on 8 vCPUs (AMD EPYC).", "r²SCAN+rVV10 single points, with a search for lower electronic states (60 atoms): 61 s on 8 vCPUs (AMD EPYC).", "r²SCAN+rVV10 relaxations of the alloy's two single domains, in the DFT code, with starts or steps proposed by the learned potential PET-MAD (240 atoms): 1,291 s on 16 vCPUs (Intel Xeon).", "r²SCAN+rVV10 relaxations of the alloy with the wall at one place, in the DFT code, with starts or steps proposed by the learned potential PET-MAD, 5 runs (240 atoms): 307 to 557 s each on 16 vCPUs (AMD EPYC, Intel Xeon).", "r²SCAN+rVV10 elastic bands of one step of the wall, in the DFT code, with starts or steps proposed by the learned potential PET-MAD, 3 runs (240 atoms): 1,985 to 3,084 s each on 16 vCPUs (Intel Xeon).", "r²SCAN+rVV10 single points, with a search for lower electronic states (240 atoms): 693 s on 16 vCPUs (AMD EPYC).", "r²SCAN relaxation of the unit cell, with starts or steps proposed by the learned potential PET-MAD, and its Berry phases (4 atoms): 22 s on 8 vCPUs (AMD EPYC).", "r²SCAN single points, with a search for lower electronic states (240 atoms): 687 s on 16 vCPUs (Intel Xeon).", "PBEsol relaxation of the unit cell, with starts or steps proposed by the learned potential PET-MAD, and its Berry phases (4 atoms): 20 s on 8 vCPUs (AMD EPYC).", "PBEsol single points, with a search for lower electronic states (240 atoms): 364 s on 16 vCPUs (AMD EPYC).", "LDA relaxation of the unit cell, with starts or steps proposed by the learned potential PET-MAD, and its Berry phases (4 atoms): 17 s on 8 vCPUs (AMD EPYC).", "LDA single points, with a search for lower electronic states (240 atoms): 484 s on 16 vCPUs (AMD EPYC).", "HSE06 relaxation of the unit cell, with starts or steps proposed by the learned potential PET-MAD (4 atoms): 19 s on 8 vCPUs (AMD EPYC).", "HSE06 single points, with a search for lower electronic states (240 atoms): 20,830 s on 16 vCPUs (Intel Xeon)."]}